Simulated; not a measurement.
{"formula": "ZnRuO4", "space_group": "P2/c", "property": "electric field gradients and quadrupole couplings", "method": {"name": "r²SCAN", "program": "dft", "known_error": "In our tests on 74 crystals, none a known magnet or with a U, 83 quadrupole couplings lay typically 10% from the measured ones, but small ones can be far off, and in four salts with nearly degenerate d orbitals Fe's Mössbauer splittings were mostly 1.6 to 3 times too large."}, "notes": ["The gradients are for atoms at rest. Vzz is the tensor's principal value of largest size. A coupling is the size of eQVzz/h, for the isotope's tabulated quadrupole moment Q (Stone, IAEA, INDC(NDS)-0833, 2021). A site's number counts its element's sites in the structure's order.", "The remaining notes are on the crystal's structure and ground state.", "r²SCAN can choose the wrong magnetic order, or give one to a crystal that really has none."], "caution": "Some of these results are doubtful; see the notes after them.", "values": {"sites": {"Zn": {"Vzz_1e21_V_per_m2": -1.76, "asymmetry": 0.73, "Vzz_axis": "at 35° to its shortest bond (to O)", "isotope": "67Zn", "quadrupole_coupling_size_MHz": 5.21, "highest_NQR_line_MHz": 1.44}, "Ru": {"Vzz_1e21_V_per_m2": -9.73, "asymmetry": 0.08, "isotope": "101Ru", "quadrupole_coupling_size_MHz": 108, "highest_NQR_line_MHz": 32.4}, "O1": {"Vzz_1e21_V_per_m2": 4.57, "asymmetry": 0.98, "isotope": "17O", "quadrupole_coupling_size_MHz": 2.83, "highest_NQR_line_MHz": 0.751}, "O2": {"Vzz_1e21_V_per_m2": -6.91, "asymmetry": 0.35, "isotope": "17O", "quadrupole_coupling_size_MHz": 4.28, "highest_NQR_line_MHz": 1.25}}}, "structure": {"cell": {"a": 4.575, "b": 5.546, "c": 5.027, "beta": 92.31}, "sites": [["Zn", "2e", 0, 0.1709, 0.25], ["Ru", "2f", 0.5, 0.6625, 0.25], ["O", "4g", 0.2374, 0.1314, 0.6033], ["O", "4g", 0.2838, 0.3869, 0.0706]], "relaxed_in": "r²SCAN", "starting_structure": "a calculated one from the Open Quantum Materials Database"}, "ground_state": {"method": "r²SCAN", "program": "dft", "energy_above_hull_meV_per_atom": 45, "magnetic_order": "antiferromagnetic"}, "notes_on_the_results": {"notes": ["The gradients are those of the magnetic state, whose order, uneven filling of the orbitals or slight distortion can give a site a gradient or an asymmetry that the structure's symmetry forbids. Where it makes a site's atoms differ, the largest is given. Vzz runs from −6.91 to −6.53 at O2. An NQR line leaves out the hyperfine field of that order, which would split it.", "Where the asymmetry is near 1, Vzz's sign and axis say little.", "The remaining notes are on the crystal's structure and ground state.", "In its magnetic order, a distortion strains the crystal by up to 0.2% and shifts atoms by up to 0.01 Å, which is averaged out in the structure that is given.", "Without a U, the gap in r²SCAN of a compound with moments on an open d shell can be several times too narrow.", "The ground state leaves out spin–orbit coupling, which is strong on Ru, and can change or remove the moments, and with them the order and any gap."]}, "run_times": {"this_property": ["r²SCAN single point with electric field gradients (24 atoms, 192 k-points, spin-polarised): 64 s on 16 vCPUs (AMD EPYC)."]}}